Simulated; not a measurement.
{"formula": "MnRuO4", "space_group": "I4_1md", "property": "surface energy and work function", "of": {"face": "(1 0 1)", "terminations": ["Mn, with O at 0.87 Å beneath it as cut", "O, with RuO2 at 0.25 Å beneath it as cut"]}, "method": {"name": "r²SCAN on a slab", "program": "dft", "known_error": "In our r²SCAN tests on four faces of Fe and Ni, work functions were 0.25 to 1.0 eV too low, and Fe's mean surface energy matched measurement; other magnets' are untested."}, "notes": ["The slab was started in the crystal's magnetic order, and no other was tried at the face.", "The surface stress is rough: in our test on one face of a metal, it went from 0.8 to 1.9 N/m with the mesh and the thickness.", "The moments are sizes, for each element's outermost atoms, however deep those lie. Each is within a sphere whose radius is about 0.4 of its atom's shortest bond, so a change in that bond at the face changes the value by that alone.", "The cut breaks 14.6 Mn–O (1.90 to 1.91 Å) and 3.6 Ru–O (1.97 Å) bonds per nm², for the two new faces together.", "The slab's two sides differ, so its energy and stress are their means, and any pair of numbers is in the order of the terminations.", "The slab's atoms weren't shaken in DFT, so any distortion that orders the orbitals at the face may have been missed. In our tests with a U on six faces whose ions have a choice of orbitals, shaking lowered two surface energies, by 12 and 23%.", "The slab is bare and stoichiometric. A learned potential (PET-OMat) chose its cut and starting positions, from which r²SCAN relaxed it, with its middle held. A reconstruction may have been missed, and no other thickness was tried.", "The remaining notes are on the crystal's structure and ground state.", "Without a U, r²SCAN can turn an insulating oxide or halide with moments into a metal.", "r²SCAN can give a metal moments that are too large, or that the real one lacks, and can choose the wrong order."], "caution": "Some of these results are doubtful; see the notes after them.", "structure": {"cell": {"a": 6.336, "c": 5.91}, "sites": [["Mn", "4a", 0, 0, 0], ["Ru", "4a", 0, 0, 0.4979], ["O", "8b", 0, 0.1982, 0.2388], ["O", "8b", 0, 0.1956, 0.7564]], "relaxed_in": "r²SCAN", "starting_structure": "a calculated one from the Alexandria database", "slab": {"atoms": 36, "thickness_A": 13.0, "surface_cell": {"a": 5.37, "b": 5.37, "gamma": 107.6}}}, "values": {"mean_surface_energy_J_per_m2": 1.76, "work_function_eV": [3.58, 5.68], "mean_tensile_surface_stress_averaged_over_directions_N_per_m": -1.2, "outer_atoms_move_out_from_slab_middle_A": [{"Mn": -0.28}, {"O": -0.16}], "moment_within_spheres_of_topmost_atoms_μB": [{"Mn": 3.2, "Ru": 0.82}, {"Mn": 2.33, "Ru": 0.86}], "their_moment_within_spheres_in_the_crystal_μB": [{"Mn": 2.47, "Ru": 0.95}, {"Mn": 2.47, "Ru": 0.95}]}, "ground_state": {"method": "r²SCAN", "program": "dft", "energy_above_hull_meV_per_atom": 4, "magnetic_order": "antiferromagnetic"}, "notes_on_the_results": {"notes": ["In r²SCAN+U (U = 1.7 eV on Mn) the crystal is a metal. Here it's relaxed and cut without the U, which our slabs keep only for closed shells, or for magnets with a clear gap. The slab's d or f electrons may still have settled in other orbitals than the crystal's, which isn't checked directly.", "The remaining notes are on the crystal's structure and ground state.", "The ground state leaves out spin–orbit coupling, which is strong on Ru, and can change or remove the moments, and with them the order and any gap."]}, "run_times": {"this_property": ["The learned potential PET-OMat, first guess at the structure, which DFT may not use (12 atoms): 9 s on 4 vCPUs (AMD EPYC).", "The learned potential PET-OMat, screening and relaxations of candidate slabs, 3 runs (at most 96 atoms): from 61 s (1 face) to 3.6 min (13 faces) on 16 vCPUs (Intel Xeon), summing to 6.4 min.", "r²SCAN relaxation in a fixed cell, 3 runs (spin-polarised, cell with vacuum): from 59 s (48 atoms, 42 k-points, 6 steps) to 4.0 min (36 atoms, 49 k-points, 8 steps) on 16 vCPUs, summing to 6.3 min.", "r²SCAN single point, 6 runs (spin-polarised): from 60 s (12 atoms, 1,815 k-points) to 3.6 min (36 atoms, 121 k-points, cell with vacuum) on 16 vCPUs, summing to 12 min.", "r²SCAN single point with band energies (36 atoms, 121 k-points, bands at 38 k-points, spin-polarised, cell with vacuum): 5.8 min on 16 vCPUs (Intel Xeon).", "Together these used 8.2 vCPU-hours.", "These runs were for 3 cuts of its faces together."]}}